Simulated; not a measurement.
{"formula": "Bi12GeO20", "space_group": "I23", "property": "point defect", "of": {"defect": "Ge on Bi's site"}, "method": {"name": "r²SCAN supercell at one k-point, searched from several starting structures in PBEsol, relaxed in VASP, given its energies by single points in our DFT code, corrected for its size, and set against HSE06's band edges", "program": "VASP 6.6.1 for the supercells' structures, with our DFT code for their energies, our DFT code for the band edges and the permittivity, and pydefect 0.10.1 for the correction", "known_error": "This sort of defect wasn't checked systematically, but donors' levels deeper than 0.1 eV were 0.4 eV from measured ones on average, and anion vacancies' 0.6 eV; formation energies were 0.5 eV off for Schottky and Frenkel pairs, nearly all in halides, and a like calculation of neutral oxygen vacancies was 0.8 eV off. All those tests but the oxygen vacancies' had VASP's energies for the supercells, and not our DFT code's. The cells weren't relaxed again in our DFT code, which would usually change the energies only slightly."}, "notes": ["Charges from +1 to −1 were calculated, in a supercell of 66 atoms whose images lie 10.2 Å apart. There, at one mean-value k-point, away from Γ, VASP relaxed eight defect structures with PBEsol, and then, with r²SCAN, the best at each charge that the defect held. A relaxation stops, often at its first step in the second functional, once it is predicted to gain under 4 meV more in the first or 8 meV in the second, and that gain is counted. One that runs out of steps may have up to 50 meV left. The size correction (after Kumagai and Oba) uses a static permittivity of 37.", "Places off the site weren't searched at a charge of −1, and so small an ion may lie lower at one. Only the nearest neighbours are listed, so longer bonds may be left out. In such a compound of Bi, HSE06's gap may be too wide as well as too narrow, and the levels' depths err with it. The edges' error also passes into the formation energies of charged states, and of those with a shallow or localised carrier.", "The remaining notes are on the crystal's structure and ground state.", "With spin–orbit coupling a gap in r²SCAN is usually too narrow, so it needn't be nearer the real one than the gap without."], "caution": "Some of these results are doubtful; see the notes after them.", "structure": {"cell": {"a": 10.191}, "sites": [["Bi", "24f", 0.0165, 0.1762, 0.6813], ["Ge", "2a", 0, 0, 0], ["O", "8c", 0.1004, 0.1004, 0.1004], ["O", "8c", 0.3049, 0.3049, 0.3049], ["O", "24f", 0.0127, 0.3663, 0.2514]], "relaxed_in": "r²SCAN", "starting_structure": "a measured one from the Crystallography Open Database"}, "values": {"host_band_gap_eV": 3.62, "stable_charges": [1, -1], "transition_levels": [{"charges": "+1/-1", "above_valence_band_eV": 2.36, "below_conduction_band_eV": 1.27}], "formation_energy_with_fermi_level_at_valence_band_top_eV": {"+1": -0.83, "-1": 3.88}, "formation_energy_with_fermi_level_in_mid_gap_eV": 0.98, "growth_for_these_energies": {"favours_the_defect": "most", "chemical_potentials_from_elements_at_0_K_eV": {"Ge": -1.44, "Bi": 0.0}, "in_equilibrium_with": ["elemental Bi", "solid Bi₄Ge₃O₁₂ from the Materials Project"]}, "opposite_growth": {"chemical_potentials_from_elements_at_0_K_eV": {"Ge": -4.28, "Bi": -1.56}, "in_equilibrium_with": ["O₂ gas at 1000 K and 1 bar", "solid Bi₂O₃ from the Materials Project"], "adds_to_formation_energy_eV": 1.29}}, "ground_state": {"method": "r²SCAN", "program": "our DFT code", "energy_above_hull_meV_per_atom": 0, "magnetic_order": "none"}, "notes_on_the_results": {"notes": ["Aligned by the mean electrostatic potential, HSE06's valence-band top lies 0.51 eV below r²SCAN's, and its conduction-band bottom 0.20 eV above r²SCAN's, whose gap is 2.91 eV with the supercell's settings. These values leave out spin–orbit coupling, which narrows the ground state's gap by 0.32 eV. Unless it is said below, a deep level stays put while those edges move, so its depth changes by that edge's shift.", "The formation energies and levels are from single points in our DFT code with r²SCAN, at the same k-point, on the structures that VASP relaxed: the perfect cell's and the defect's at charges of +1, 0 and −1, and also as the trapped electron distorts it. The elements' energies are our DFT code's too, as the chemical potentials are. The structures, the spins and the orbitals that decide which states count are VASP's. So are r²SCAN's own gap and band edges above.", "The level (+1/−1) takes more than one electron at once (negative U), and there the charge 0 lies 0.36 eV higher with its electron self-trapped (and its self-interaction taken out).", "At a charge of −1, it has 3 O at 1.91 to 1.99 Å, where Bi had 3 O at 2.08 to 2.22 Å, and lies 0.3 Å off the site. At a charge of +1, it has 4 O at 1.76 to 1.83 Å, where Bi had 3 O at 2.08 to 2.22 Å, and lies 0.6 Å off the site, and 3 O atoms have moved 0.8 to 1.0 Å towards the defect's site.", "These further numbers aren't settled. The distortion that traps the electron costs 1.68 eV, so that its light would peak at 1.04 eV.", "With the Fermi level at the valence-band top, the formation energy is 1.89 eV at a charge of 0. By these runs that charge is never stable.", "O₂ is taken as no richer than at 1000 K and 1 bar, and all else is at 0 K. With the Fermi level less than 0.83 eV above the valence-band top its energy is below zero, so it would form until it had pushed the Fermi level back.", "The remaining notes are on the crystal's structure and ground state.", "The ground state's band edges weren't searched for again with spin–orbit coupling, so its gap with that may be too wide.", "Without spin–orbit coupling, a wide gap in r²SCAN of an oxide of Bi is typically within about 10% of the measured edge of absorption."]}, "run_times": {"this_property": ["Our DFT code, r²SCAN single point, 6 runs: from 18 s (66 atoms, 1 k-point) to 55 s (33 atoms, 5×5×5 k-mesh) on 4 vCPUs (Intel Xeon), summing to 3.2 min.", "Our DFT code, HSE06 single point with band energies (33 atoms, 3×3×3 k-mesh, bands at 2 k-points): 2.7 min on 16 vCPUs (Intel Xeon).", "Our DFT code, r²SCAN single point with band energies, 2 runs (33 atoms, 32 k-points): 27 s (bands at 4 k-points) and 1.9 min (bands at 12 k-points) on 4 vCPUs.", "Our DFT code, r²SCAN DFPT Γ-point phonons, permittivity and Born charges with their ground state (33 atoms, 3×3×3 k-mesh, further k-points of its own for the field's response): 2.0 min on 16 vCPUs (AMD EPYC).", "pydefect, finite-size charge corrections, 14 runs: 2 to 4 s each on 4 vCPUs (AMD EPYC), summing to 37 s.", "Its runs, timed or not, include those on the perfect crystal, and any on an element, but not those behind its hull of competing phases."]}}